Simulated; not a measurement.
{"formula": "ZnSiN2", "space_group": "Pna2_1", "property": "vacancy", "of": {"defect": "Zn vacancy", "charge": 0}, "method": {"name": "r²SCAN supercell, relaxed in a fixed cell", "program": "dft", "known_error": "In 25 pure metals the vacancy's energy was 0.3 eV from the measured one on average and up to 1.1 eV off, and five vacancies other than O's in compounds with a gap were 0.2 to 1.1 eV too low; no alloy or metallic compound was checked, and of magnetic compounds only two oxides, whose O vacancies were 0.3 and 0.9 eV too high."}, "notes": ["It is in a supercell of 128 atoms that repeats every 11.8 Å.", "In the compound the chemical potential of Zn is at most its element's, and wherever it is lower, the vacancy costs less by as much.", "Only the neutral defect was calculated, though in a crystal with a gap a charged one may cost less.", "The remaining notes are on the crystal's structure and ground state.", "The gap in r²SCAN is typically 20 to 30% too narrow, by our tests."], "caution": "Some of these results are doubtful; see the notes after them.", "structure": {"cell": {"a": 5.235, "b": 6.254, "c": 5.022}, "sites": [["Zn", "4a", 0.0836, 0.1245, 0], ["Si", "4a", 0.0727, 0.6251, 0.001], ["N", "4a", 0.0555, 0.5988, 0.3469], ["N", "4a", 0.1077, 0.1519, 0.4055]], "relaxed_in": "r²SCAN", "starting_structure": "a calculated one from the Materials Project"}, "values": {"formation_energy_with_its_atom_put_in_its_element_eV": 5.21, "the_same_with_no_atom_moved_eV": 5.65, "element_as": "hcp Zn (space group P6_3/mmc)", "change_of_net_moment_muB": 2.0}, "ground_state": {"method": "r²SCAN", "program": "dft", "energy_above_hull_meV_per_atom": 0, "magnetic_order": "none"}, "notes_on_the_results": {"notes": ["Relaxing moves the nearest atoms: 4 N by 0.08 to 0.21 Å outwards.", "The crystal's gap in r²SCAN is 3.87 eV, and the vacancy leaves 1.0 electrons in it, about 0.3 eV above the valence band, and 2.0 empty states in it, about 0.6 eV above the valence band. Further filled levels lie up to about 0.1 eV above the valence band.", "Many real oxides, nitrides and halides trap a hole on one or two anions beside a cation's vacancy, and a functional without exact exchange tends to spread it. So such a vacancy's empty levels may lie much deeper in the gap, and nothing here shows that it is a shallow acceptor.", "A learned potential (PET-OMat) gave DFT its first guess, and found no other low minimum by pushing the atoms around this vacancy. Four further starting structures for DFT had a new bond between two of the vacancy's anions. Those gave no clearly lower form. Also relaxed: the same site from a starting structure with bonded anions, 3.26 eV higher (its largest move is N's 1.05 Å, its shortest new contact is N–N at 1.67 Å and its highest filled level lies about 0.7 eV above the valence band)."]}, "run_times": {"this_property": ["The learned potential PET-OMat, relaxations of a supercell with a vacancy (127 atoms, 1 defect position): 1.7 min on 16 vCPUs (Intel Xeon).", "r²SCAN relaxation in a fixed cell, 10 runs (4 k-points): from 30 s (128 atoms, 5 steps) to 4.0 min (127 atoms, spin-polarised, 11 steps) on 16 vCPUs (AMD EPYC), summing to 21 min.", "r²SCAN single point, 21 runs (127 atoms, spin-polarised): from 38 s (4 k-points) to 2.8 min (16 k-points) on 16 vCPUs (AMD EPYC), summing to 23 min.", "r²SCAN single point, 2 runs (16 atoms): 12 s (32 k-points) and 15 s (128 k-points) on 4 vCPUs (Intel Xeon).", "Together these used 12 vCPU-hours.", "Its runs, timed or not, include those on the perfect crystal, but not any shared ones behind its element's energy."]}}